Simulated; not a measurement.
{"formula": "La4Si2O7Se3", "space_group": "I4_1/amd", "property": "self-trapping of a carrier as a small polaron", "of": {"carrier": "electron"}, "method": {"name": "r²SCAN supercell at one k-point, searched from several distortions in PBEsol, with the carrier's self-interaction avoided by taking its energy from an orbital of the distorted, neutral cell and its forces from a run with a twentieth of it, and corrected for the cell's size", "program": "VASP 6.6.1, with our DFT code for the permittivities, and pydefect 0.10.1 for the correction", "known_error": "In 34 cases in oxides and halides, of which only three were free holes, it agreed with measurement on whether a carrier traps itself."}, "notes": ["Only a few of the crystal's bonds and sites were distorted, so a trap elsewhere isn't ruled out.", "The remaining notes are on the crystal's structure and ground state.", "The gap in r²SCAN is typically 20 to 30% too narrow, by our tests."], "caution": "Some of these results are doubtful; see the notes after them.", "values": {"trapping_energy_eV": 0.0}, "structure": {"origin_choice": 2, "cell": {"a": 12.307, "c": 14.75}, "sites": [["La", "16g", 0.1719, 0.4219, 0.875], ["La", "16h", 0, 0.0094, 0.3343], ["Si", "16h", 0, 0.1266, 0.0944], ["O", "8e", 0, 0.25, 0.1376], ["O", "16h", 0, 0.0274, 0.1698], ["O", "32i", 0.1155, 0.1098, 0.0421], ["Se", "4a", 0, 0.75, 0.125], ["Se", "4b", 0, 0.25, 0.375], ["Se", "16f", 0.3529, 0, 0]], "relaxed_in": "r²SCAN", "starting_structure": "a calculated one from the Materials Project"}, "ground_state": {"method": "r²SCAN", "program": "our DFT code", "energy_above_hull_meV_per_atom": 0, "magnetic_order": "none"}, "notes_on_the_results": {"notes": ["The supercell has 64 atoms, and its images lie 11.4 Å apart. In that cell, at one mean-value k-point, away from Γ, VASP relaxed three starting distortions with PBEsol, and then with r²SCAN the lowest that stayed localised and the likeliest that didn't. In r²SCAN, at that k-point, the undistorted cell's lowest empty orbital is 92% on La, counting only what lies within spheres about the atoms, which would miss much of it if it is s-like.", "No self-trapped electron was found. Held on a single La (one with 4 O and 5 Se neighbours), it costs 0.06 eV more than a free electron at the conduction-band bottom, and is on the verge of spreading out. So the trapping energy is given as 0, though that cost is within this method's error. A large polaron, wider than the cell, isn't ruled out.", "A starting distortion around a single atom was calculated for La, and for no other element. Much of the conduction-band bottom lies on La, whose 4f levels r²SCAN puts too low, so the result is less certain than usual."]}, "run_times": {"this_property": ["Our DFT code, r²SCAN single point (64 atoms, 2×2×2 k-mesh): 23 s on 4 vCPUs (AMD EPYC).", "Our DFT code, r²SCAN DFPT Γ-point phonons, permittivity and Born charges with their ground state (64 atoms, 16 k-points, further k-points of its own for the field's response): 5.2 min on 16 vCPUs (AMD EPYC).", "pydefect, finite-size charge corrections, 5 runs: 2 to 3 s each on 4 vCPUs (AMD EPYC), summing to 13 s."]}}